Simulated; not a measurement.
{"formula": "K5AuP2", "space_group": "P6_3/mmc", "property": "Seebeck coefficient against doping and temperature", "of": {"carriers": "holes"}, "method": {"name": "Boltzmann equation at a constant relaxation time, on HSE06's bands with spin–orbit coupling, as our own script fitted them to its levels and r²SCAN's", "program": "The DFT code and BoltzTraP2 26.3.1", "known_error": "In our tests on 16 doped crystals with gaps under 1 eV in r²SCAN, it missed 66 measured coefficients by 20 μV/K in the median, and nine in ten by under 70. Our checks add no k-points between the lines that a note describes, so a value can occasionally be off by several times what they show, above all where many bands cross near an edge, as in a supercell."}, "notes": ["Each mass is that of one parabolic band with as many holes and the same conductivity or Seebeck coefficient. Those are of the holes alone, and count the undoped crystal's own among them.", "The values without an axis are for grains of all orientations side by side.", "While one sign of carrier conducts, the coefficient depends on how the relaxation time changes with energy, and not on its length. The second set of values has scattering in proportion to the density of states, which in doped crystals missed measurements by more, nearly always falling short, and sometimes had the wrong sign.", "Doping only moves the Fermi level in the static crystal's bands, which is crude at 10²¹ per cm³. Phonon drag and polarons are left out, and whether the crystal can be so doped or so heated isn't calculated."], "caution": "Some of these results are doubtful; see the notes after them.", "values": {"net_doping_per_cm3": [1e+18, 1e+19, 1e+20, 1e+21], "seebeck_coefficient_microvolt_per_K": {"300 K": [753, 554, 356, 156], "600 K": [790, 591, 392, 190], "900 K": [568, 605, 408, 206]}, "seebeck_coefficient_with_scattering_by_density_of_states_microvolt_per_K": {"300 K": [754, 556, 359, 174], "600 K": [829, 635, 437, 241], "900 K": [-672, 509, 457, 258]}, "seebeck_coefficient_by_axis_microvolt_per_K": {"a": {"300 K": [753, 554, 356, 158], "600 K": [793, 594, 396, 194], "900 K": [653, 608, 411, 209]}, "c": {"300 K": [null, null, null, null], "600 K": [null, null, null, null], "900 K": [null, null, null, null]}}, "conductivity_over_relaxation_time_1e18_per_ohm_m_s": {"300 K": [0.0081, 0.081, 0.8, 7.2], "600 K": [0.0059, 0.059, 0.58, 5.4], "900 K": [0.0057, 0.049, 0.48, 4.5]}, "conductivity_over_relaxation_time_by_axis_1e18_per_ohm_m_s": {"a": {"300 K": [0.01, 0.1, 1.0, 9.3], "600 K": [0.0077, 0.077, 0.77, 7.2], "900 K": [0.0072, 0.065, 0.64, 6.1]}, "c": {"300 K": [null, null, null, null], "600 K": [null, null, null, null], "900 K": [null, null, null, null]}}, "undoped_seebeck_coefficient_microvolt_per_K": {"900 K": -594}, "undoped_seebeck_coefficient_with_scattering_by_density_of_states_microvolt_per_K": {"900 K": -634}, "undoped_seebeck_coefficient_by_axis_microvolt_per_K": {"a": {"900 K": -535}, "c": {"900 K": -671}}, "undoped_conductivity_over_relaxation_time_1e18_per_ohm_m_s": {"900 K": 0.0084}, "undoped_conductivity_over_relaxation_time_by_axis_1e18_per_ohm_m_s": {"a": {"900 K": 0.0072}, "c": {"900 K": 0.011}}, "undoped_carriers_of_each_sign_per_cm3": {"900 K": 1e+17}, "fermi_level_below_the_valence_band_top_eV": {"300 K": [-0.18, -0.12, -0.06, 0.01], "600 K": [-0.4, -0.28, -0.16, -0.03], "900 K": [-0.62, -0.44, -0.26, -0.07]}, "conductivity_mass_in_electron_masses": {"300 K": [3.5, 3.5, 3.5, 3.9], "600 K": [4.8, 4.8, 4.8, 5.2], "900 K": [5.8, 5.8, 5.8, 6.2]}, "seebeck_mass_in_electron_masses": {"300 K": [7.4, 7.4, 7.4, 6.5], "600 K": [5.0, 4.9, 4.9, 4.4], "900 K": [3.7, 3.7, 3.7, 3.4]}, "highest_power_factor_over_relaxation_time_1e10_W_per_m_K2_s": {"300 K": 18, "600 K": 20, "900 K": 19}, "doping_at_that_power_factor_per_cm3": {"300 K": 7e+20, "600 K": 1e+21, "900 K": 1e+21}, "seebeck_coefficient_at_that_power_factor_microvolt_per_K": {"300 K": 187, "600 K": 194, "900 K": 206}, "gap_of_these_bands_eV": 1.23}, "structure": {"cell": {"a": 5.597, "c": 18.645}, "sites": [["K", "2c", "1/3", "2/3", 0.25], ["K", "4e", 0, 0, 0.1466], ["K", "4f", "1/3", "2/3", 0.049], ["Au", "2d", "1/3", "2/3", 0.75], ["P", "4f", "1/3", "2/3", 0.6221]], "relaxed_in": "r²SCAN+rVV10", "starting_structure": "a measured one from the Crystallography Open Database"}, "ground_state": {"method": "r²SCAN+rVV10", "program": "dft", "energy_above_hull_meV_per_atom": 0, "magnetic_order": "none"}, "notes_on_the_results": {"notes": ["The bands are r²SCAN's, corrected by a fit to HSE06's own levels at 33 k-points. Near the edges the fit misses a point that is left out of it by about 2 meV, on average.", "The bands have a gap of 1.23 eV, against a gap of 0.90 eV in r²SCAN with spin–orbit coupling.", "The sums count the calculated bands' states within 1.2 eV of the band edges, with BoltzTraP2's limit on the Fermi function's argument (fd._FD_XMAX) set to 60. For the second set, our script finds the mean squared velocity at each energy in bins of 0.005 meV, on up to eight randomly shifted k-meshes.", "BoltzTraP2 interpolated the bands from 180 k-points that symmetry leaves distinct, and misses further points near the edges by about 1 meV. The crystal's lattice planes lie up to 18.6 Å apart, so each k-point near a band edge was put on a line of 16 across the zone, at right angles to those planes. As a check, the sums were repeated with lines of half as many, and with a Fourier series that is smoother from one line to the next, each time with other random shifts. That changes the given tables of Seebeck coefficients and conductivities by 4% or less, with a coefficient's size taken as at least 86 μV/K and at most 500. Any that it changes by over 5%, or doesn't give, is null, as is an axis's coefficient wherever its conductivity is. So is any mass or power factor that rests on one, or itself changes by over 10%, or whose best doping isn't settled.", "The undoped crystal's own electrons and holes change the coefficient by 10 μV/K or more up to 10¹⁸ per cm³ at 900 K, and the second set's often at heavier doping and lower temperature too. Those values hang on the gap, and on giving electrons and holes the same relaxation time.", "The undoped values hang on the gap, and the coefficient above all on the assumption that electrons and holes have the same relaxation time. At 300 and 600 K so few carriers cross the gap that they aren't given.", "The highest power factor is sought among the dopings of 10¹⁷ to 10²¹ per cm³ that give the coefficient the carriers' own sign, and leave the Fermi level within 0.5 eV of the gap. At 900 K it is still rising at one of those limits.", "The remaining notes are on the crystal's structure and ground state.", "At its size, the gap in r²SCAN+rVV10 is typically 20 to 40% too narrow, by our tests, and can be under half the real one."]}, "run_times": {"this_property": ["r²SCAN single point, 2 runs (16 atoms): 14 s (32 k-points) and 22 s (98 k-points) on 4 vCPUs (AMD EPYC).", "r²SCAN single point with band energies (16 atoms, 72 k-points, bands at 47 k-points): 10 s on 16 vCPUs (AMD EPYC).", "r²SCAN single point with band energies (16 atoms, 72 k-points, bands at 8 k-points): 22 s on 4 vCPUs (AMD EPYC).", "r²SCAN+SOC single point with band energies, 4 runs (16 atoms, 54 k-points): from 16 s (bands at 3 k-points) to 98 s (bands at 55 k-points) on 16 vCPUs (Intel Xeon), summing to 3.2 min.", "Gaussian-process model of a hybrid's correction to the bands, 3 runs: 1 s each on 4 vCPUs, summing to 3 s.", "HSE06+SOC single point with band energies, 2 runs (16 atoms, 9 k-points, light settings): 4.1 min (bands at 12 k-points) and 5.3 min (bands at 18 k-points) on 32 vCPUs (Intel Xeon).", "r²SCAN+SOC single point with band energies, 2 runs (16 atoms, 54 k-points): 63 s (bands at 62 k-points) and 70 s (bands at 63 k-points) on 16 vCPUs (Intel Xeon).", "BoltzTraP2, band interpolation and Boltzmann transport, 3 runs (16 atoms, 10 bands): from 9 s (100 irreducible k-points) to 19 s (180 irreducible k-points) on 4 vCPUs (AMD EPYC), summing to 46 s.", "Together these used 6.7 vCPU-hours."]}}